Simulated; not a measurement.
{"formula": "RbMgRuCl6", "space_group": "P312", "property": "refractive index and optical absorption", "method": {"name": "r²SCAN+rVV10 by independent particles, moved to HSE06's gap, without excitons, local fields, phonons or spin–orbit coupling", "program": "dft", "known_error": "We have no test on magnets, and in our tests on 54 other crystals with direct gaps over 1.2 eV, it missed the refractive index measured below the gap by 3% on average."}, "notes": ["The onsets share the error of HSE06's gap. In our one test on a magnet of a 4d or 5d metal HSE06's gap was about 2 eV wider than the measured one, and in 44 magnetic insulators of 3d metals it missed by 0.7 eV on average.", "The remaining notes are on the crystal's structure and ground state.", "Without a U, the gap in r²SCAN+rVV10 of a compound with moments on an open d shell can be several times too narrow.", "r²SCAN+rVV10 can choose the wrong magnetic order, or give one to a crystal that really has none."], "caution": "Some of these results are doubtful; see the notes after them.", "structure": {"cell": {"a": 6.27, "c": 7.322}, "sites": [["Rb", "1a", 0, 0, 0], ["Mg", "1d", "1/3", "2/3", 0.5], ["Ru", "1f", "2/3", "1/3", 0.5], ["Cl", "6l", 0.3721, 0.0141, 0.3114]], "relaxed_in": "r²SCAN+rVV10", "starting_structure": "a calculated one from the Alexandria database"}, "values": {"refractive_index_at_long_wavelengths": 1.76, "electronic_permittivity": 3.11, "refractive_index_at_589_nm": 1.84, "refractive_index_at_589_nm_by_polarisation": {"across c": 1.86, "along c": 1.79}, "birefringence_at_long_wavelengths": 0.037, "birefringence_at_589_nm": 0.092, "abbe_number": null, "onset_of_direct_absorption_at_1_per_μm_eV": 2.2, "onset_above_band_gap_eV": 0.02, "onset_of_direct_absorption_at_10_per_μm_eV": 4.2, "direct_absorption_at_589_nm_per_μm": 0, "efficiency_of_an_ideal_solar_cell_0.5_μm_thick_by_direct_absorption_percent": 8.9}, "ground_state": {"method": "r²SCAN+rVV10", "program": "dft", "energy_above_hull_meV_per_atom": 44, "magnetic_order": "antiferromagnetic", "kind_of_order_is_decided_in_this_method": false}, "notes_on_the_results": {"notes": ["Every transition is moved up by 1.50 eV, which makes the least direct gap 2.18 eV, as in HSE06. That is also its band gap.", "The transition across r²SCAN+rVV10's least direct gap is forbidden or nearly so: its Kane energy 2|p|²/m is under 0.01 eV. No transition at that point up to 3.0 eV higher has a mean Kane energy of 1 eV.", "Some polarisation reaches 1 per μm at 2.19 eV, but from 2.81 to 3.27 eV none does, and only at 3.96 eV do they all. By axis, it is first reached at 2.19 eV across c and 3.94 eV along c. In between, the strongest absorption falls back to 0.00 per μm, at 2.97 eV.", "Up to 9 eV, the mean ε₂, smoothed by 0.1 eV, has peaks of 0.87 at 4.3 eV, 1.1 at 4.8 eV, 3.6 at 6.2 eV and 3.3 at 7.6 eV.", "The mean index rises by 0.0455 from 656 to 486 nm, for an Abbe number of 18.5, which doesn't count, since the crystal absorbs at or near those wavelengths.", "Sunlight (AM1.5G) offers 11.0 mA/cm² above the band gap of 2.18 eV, of which a film 500 nm thick on a mirror, with no reflection at its front, absorbs 5.2. With only the radiative loss of a perfect absorber with that gap, a film's efficiency would be 8.9%. That is as uncertain as the absorption near the edge.", "The shift exceeds the gap that it corrects, so the strength of the absorption near the edge is uncertain. Where that absorption is strong, the index is uncertain too, even at long wavelengths. In a magnet one shift for all transitions is crude, and those within an ion's own shell, which colour many such crystals, are missing. Its magnetic order, with its orbitals, has less symmetry than the given structure, and so adds to any difference between polarisations. Domains, or warmth, would average that part out.", "The order of its spins splits polarisations that the given structure makes alike, so the spread of the onsets is unsure, and the birefringence may owe something to that order.", "A weaker band lies below the main absorption, and the onset at 1 per μm may be either's.", "The remaining notes are on the crystal's structure and ground state.", "The magnetic order is undecided, since the lowest states are too close to rank with confidence.", "The gap depends on the order: in r²SCAN+rVV10 and on the same k-points, another state, with a net moment of 1.0 μB per formula unit, has a gap that is 0.13 eV narrower.", "In its magnetic order, a distortion strains the crystal by up to 0.3% and shifts atoms by up to 0.03 Å, which is averaged out in the structure that is given.", "The ground state leaves out spin–orbit coupling, which is strong on Ru, and can change or remove the moments, and with them the order and any gap."]}, "run_times": {"this_property": ["HSE06 single point with band energies (36 atoms, 9 k-points, bands at 6 k-points, spin-polarised): 5.0 min on 32 vCPUs (Intel Xeon).", "r²SCAN+rVV10 single point with independent-particle optics (36 atoms, 48 k-points, 351 bands, k·p interpolation between the k-points, spin-polarised): 3.6 min on 16 vCPUs (AMD EPYC).", "r²SCAN+rVV10 single point with independent-particle optics (36 atoms, 48 k-points, 1 k-point for the optics, 75 empty bands, spin-polarised): 4.8 min on 16 vCPUs (Intel Xeon).", "Together these used 4.9 vCPU-hours."]}}